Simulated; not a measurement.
{"formula": "Sr4Zr3TiO12", "space_group": "P-1", "property": "point defect", "of": {"defect": "Zr on Sr's site", "site": ["Sr", "2i", 0.4975, 0.9778, 0.7421]}, "method": {"name": "r²SCAN supercell at one k-point, searched from several starting structures in PBEsol, corrected for its size, and set against HSE06's band edges", "program": "VASP 6.6.1, with our DFT code for the band edges and the permittivity, and pydefect 0.10.1 for the correction", "known_error": "This sort of defect wasn't checked systematically, but donors' levels deeper than 0.1 eV were 0.4 eV from measured ones on average, and anion vacancies' 0.6 eV; formation energies were 0.5 eV off for Schottky and Frenkel pairs, nearly all in halides, and a like calculation of neutral oxygen vacancies was 0.8 eV off."}, "notes": ["Where Zr has a partly filled d or f shell, its levels are less sure, since r²SCAN misplaces such a shell.", "Only the nearest neighbours are listed, so longer bonds may be left out. In such a compound of Ti, HSE06's gap may be too wide as well as too narrow, and the levels' depths err with it. The edges' error also passes into the formation energies of charged states, and of those with a shallow or localised carrier.", "The remaining notes are on the crystal's structure and ground state.", "In a wide-gap oxide of Ti, V, Nb, Ta, Mo or W, the gap in r²SCAN is typically 0 to 15% below the measured edge of absorption, by our tests."], "caution": "Some of these results are doubtful; see the notes after them.", "values": {"host_band_gap_eV": 4.24, "stable_charges": [2, 1, 0], "further_charges_may_be_stable": true, "transition_levels": [{"charges": "+2/+1", "above_valence_band_eV": 3.79, "below_conduction_band_eV": 0.44, "kind": "electron localised at the defect"}, {"charges": "+1/0", "above_valence_band_eV": null, "below_conduction_band_eV": null}], "formation_energy_with_fermi_level_at_valence_band_top_eV": {"+2": -6.63, "+1": -2.83, "0": null}, "formation_energy_with_fermi_level_in_mid_gap_eV": -2.39, "growth_for_these_energies": {"favours_the_defect": "most", "chemical_potentials_from_elements_at_0_K_eV": {"Zr": -1.35, "Sr": -1.76}, "in_equilibrium_with": ["the phases into which the crystal would decompose, in its place", "solid SrTiO₃ from the Materials Project", "solid SrZrO₃ from the Materials Project", "solid TiO from the Materials Project", "solid Sr₂Zr₇O₁₆ from the Materials Project"]}, "opposite_growth": {"chemical_potentials_from_elements_at_0_K_eV": {"Zr": -9.55, "Sr": -5.11}, "in_equilibrium_with": ["the phases into which the crystal would decompose, in its place", "O₂ gas at 1000 K and 1 bar", "solid SrTiO₃ from the Materials Project", "solid SrZrO₃ from the Materials Project", "solid Sr₄Ti₃O₁₀ from the Materials Project"], "adds_to_formation_energy_eV": 4.84}, "unpaired_electrons": {"+2": 0, "+1": 1}, "capture_of_a_carrier": {"charge_before": 1, "captures": "hole", "zero_phonon_line_eV": 3.8, "relaxation_energy_eV": 0.98, "mean_phonon_energy_meV": 76, "huang_rhys_factor": 12.9, "classical_barrier_to_nonradiative_capture_eV": 2.02, "emission_peak_if_radiative_eV": 2.82, "emission_width_at_300_K_eV": 0.68}}, "structure": {"cell": {"a": 5.736, "b": 5.742, "c": 8.138, "alpha": 89.94, "beta": 89.97, "gamma": 89.94}, "sites": [["Sr", "2i", 0.0022, 0.4805, 0.7416], ["Sr", "2i", 0.4975, 0.9778, 0.7421], ["Zr", "1a", 0, 0, 0], ["Zr", "1b", 0, 0, 0.5], ["Zr", "1e", 0.5, 0.5, 0], ["Ti", "1h", 0.5, 0.5, 0.5], ["O", "2i", 0.0636, 0.9849, 0.2511], ["O", "2i", 0.2023, 0.7017, 0.9663], ["O", "2i", 0.2417, 0.7264, 0.5309], ["O", "2i", 0.2735, 0.241, 0.5287], ["O", "2i", 0.2985, 0.2022, 0.9694], ["O", "2i", 0.4424, 0.4916, 0.2592]], "relaxed_in": "r²SCAN", "starting_structure": "a calculated one from the Materials Project"}, "ground_state": {"method": "r²SCAN", "program": "our DFT code", "energy_above_hull_meV_per_atom": 14, "magnetic_order": "none"}, "notes_on_the_results": {"notes": ["Charges from +2 to 0 were calculated, in a supercell of 80 atoms whose images lie 11.5 Å apart. There, at one mean-value k-point, away from Γ, VASP relaxed 13 defect structures with PBEsol, and then, with r²SCAN, the best at each charge that the defect held. A relaxation stops, often at its first step in the second functional, once it is predicted to gain under 4 meV more in the first or 8 meV in the second, and that gain is counted. One that runs out of steps may have up to 50 meV left. The size correction (after Kumagai and Oba) uses a static permittivity of 65 to over 200 by axis. Of two sites it is on the one that is lowest at a charge of +2, by 0.10 eV in PBEsol. Its other charges were started only there, and on another site its levels may differ.", "Aligned by the mean electrostatic potential, HSE06's valence-band top lies 0.73 eV below r²SCAN's, and its conduction-band bottom 0.40 eV above r²SCAN's, whose gap is 3.11 eV with the supercell's settings. Unless it is said below, a deep level stays put while those edges move, so its depth changes by that edge's shift.", "At the level (+2/+1) the electron is localised on a single Ti (one with 6 O neighbours). Its energy is taken from the orbital that it fills, in the distorted cell with that orbital empty, since r²SCAN would spread it out, and moves with the conduction-band bottom from r²SCAN to HSE06. The level (+1/0) isn't given: a further electron may well be held like the one before it, but this method can't show how deeply. It isn't known whether the defect can turn negative.", "At a charge of +2, it has 6 O at 2.14 to 2.22 Å, where Sr had 9 O at 2.53 to 3.07 Å (of which 3 O are now 3.14 to 3.73 Å away), and lies 0.6 Å off the site. At a charge of +1 the defect has the localised electron. 86% of its orbital is on one Ti. The Ti's 6 bonds to O, of 1.88 to 2.20 Å, change by between −0.02 and +0.18 Å.", "These energies put the crystal 14 meV per atom above its competing phases of other formulas, which is within the functional's error, so it is taken as level with them, which narrows the chemical potentials' range or fixes them.", "At a charge of +1 the defect can capture a hole from the valence-band top, which frees 3.80 eV. The atoms then move, by 2.0 amu^½ Å in mass-weighted distance, and give 0.98 eV to phonons, so the emission peaks at 2.82 eV. Of that relaxation, 0.39 eV is the correction for the cell's size, mostly for the ions' polarisation beyond it. The motion and its forces are only those within the cell. By the forces that set off that motion, the phonons' mean energy is 76 meV, and so the Huang–Rhys factor is 13. That makes the band 0.64 eV wide at half its height in the cold, and 0.68 eV at 300 K. The two states' parabolas cross 2.0 eV up, which is the classical barrier to capture without light. Any error in HSE06's gap passes into these energies. Stiff modes rule the phonons' mean energy, so the Huang–Rhys factor is a lower bound. The hole is taken from its band's edge, though by this method it first traps itself in this crystal, by 0.68 eV, which would lower the zero-phonon line by as much. In our tests in GaN, this method's emission peaks were 0.15 to 0.9 eV too low.", "By this method an electron also traps itself in the perfect crystal, by 0.28 eV, so no more than the rest of its depth binds it to the defect.", "These numbers aren't settled, and are only for information. With the Fermi level at the valence-band top, the formation energy came out at 1.40 eV or less at a charge of 0. A bound isn't a run's energy, but that of the next charge with a weakly bound carrier added.", "O₂ is taken as no richer than at 1000 K and 1 bar, and all else is at 0 K. With the Fermi level less than 3.31 eV above the valence-band top its energy is below zero, so it would form until it had pushed the Fermi level back."]}, "run_times": {"this_property": ["Our DFT code, r²SCAN single point (20 atoms, 36 k-points): 22 s on 4 vCPUs (Intel Xeon Platinum 8488C).", "Our DFT code, HSE06 single point (20 atoms, 24 k-points): 62 s on 16 vCPUs (AMD EPYC).", "Our DFT code, r²SCAN single point with band energies (20 atoms, 64 k-points, bands at 4 k-points): 23 s on 4 vCPUs (Intel Xeon Platinum 8488C).", "Our DFT code, r²SCAN DFPT Γ-point phonons, permittivity and Born charges with their ground state (20 atoms, 36 k-points, further k-points of its own for the field's response): 3.0 min on 4 vCPUs (Intel Xeon 6975P-C).", "Our DFT code, r²SCAN DFPT Γ-point phonons with their ground state (20 atoms, 150 k-points): 2.1 min on 16 vCPUs (AMD EPYC).", "pydefect, finite-size charge corrections, 16 runs: 2 to 4 s each on 4 vCPUs, summing to 48 s.", "Its runs, timed or not, include those on the perfect crystal, and any on an element, but not those behind its hull of competing phases."]}}